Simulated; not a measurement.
{"formula": "U3O7F", "space_group": "Amm2", "property": "electric field gradients and quadrupole couplings", "method": {"name": "r²SCAN+U (U = 1 eV on uranium)", "program": "dft", "known_error": "In our tests on 74 crystals, none a known magnet or with a U, 83 quadrupole couplings lay typically 10% from the measured ones, but small ones can be far off, and in four salts with nearly degenerate d orbitals Fe's Mössbauer splittings were mostly 1.6 to 3 times too large."}, "notes": ["The gradients are for atoms at rest. Vzz is the tensor's principal value of largest size. A coupling is the size of eQVzz/h, for the isotope's tabulated quadrupole moment Q (Stone, IAEA, INDC(NDS)-0833, 2021). A site's number counts its element's sites in the structure's order.", "Spin–orbit coupling is left out, which can move the gradients at and beside U. In our tests it moved some heavy elements' by next to nothing, and Bi's in Bi₂Se₃ by over half.", "The gradients are those of the magnetic state, whose order, uneven filling of the orbitals or slight distortion can give a site a gradient or an asymmetry that the structure's symmetry forbids. Where it makes a site's atoms differ, the largest is given. An NQR line leaves out the hyperfine field of that order, which would split it.", "The remaining notes are on the crystal's structure and ground state.", "The ground state's moments on uranium are the spins alone, without the orbital moments that spin–orbit coupling brings. The real moments on uranium, and their order, may be quite different, or they may vanish.", "In our tests on UO₂, CeO₂ and CeF₃, the gap in r²SCAN+U was about 1 to 3 eV too narrow (against the measured gaps in Chen and Kaltsoyannis, J. Phys. Chem. C 126, 11426, 2022; Lukens et al., Chemical Science, 2023; and Itoh et al., Journal of Luminescence, 2009).", "With spin–orbit coupling a gap in r²SCAN+U is usually too narrow, so it needn't be nearer the real one than the gap without.", "r²SCAN+U can choose the wrong magnetic order, or give one to a crystal that really has none."], "caution": "The crystal's structure or ground state is in some doubt; see the notes after the results.", "values": {"sites": {"U1": {"Vzz_1e21_V_per_m2": null}, "U2": {"Vzz_1e21_V_per_m2": null}, "O1": {"Vzz_1e21_V_per_m2": 3.0, "asymmetry": 0.49, "Vzz_axis": "along a (towards a neighbouring U)", "isotope": "17O", "quadrupole_coupling_size_MHz": 1.86, "highest_NQR_line_MHz": 0.534}, "O2": {"Vzz_1e21_V_per_m2": -2.51, "asymmetry": 0.1, "Vzz_axis": "along a", "isotope": "17O", "quadrupole_coupling_size_MHz": 1.55, "highest_NQR_line_MHz": 0.465}, "O3": {"Vzz_1e21_V_per_m2": -2.38, "asymmetry": 0.43, "Vzz_axis": "along a", "isotope": "17O", "quadrupole_coupling_size_MHz": 1.47, "highest_NQR_line_MHz": 0.427}, "O4": {"Vzz_1e21_V_per_m2": 3.4, "asymmetry": 0.24, "Vzz_axis": "along a (towards a neighbouring U)", "isotope": "17O", "quadrupole_coupling_size_MHz": 2.1, "highest_NQR_line_MHz": 0.624}, "F": {"Vzz_1e21_V_per_m2": 6.18, "asymmetry": 0.05}}}, "structure": {"cell": {"a": 4.143, "b": 11.935, "c": 6.958}, "sites": [["U", "2a", 0, 0, 0], ["U", "4d", 0, 0.1941, 0.4978], ["O", "2b", 0.5, 0, 0.9992], ["O", "4d", 0, 0.1427, 0.1982], ["O", "4d", 0, 0.1513, 0.8199], ["O", "4e", 0.5, 0.1918, 0.5022], ["F", "2a", 0, 0, 0.5253]], "relaxed_in": "r²SCAN+U (U = 1 eV on uranium)", "starting_structure": "a calculated one, made by putting other elements into a structure from the Materials Project or the Crystallography Open Database and relaxing it with the learned potential PET-OMat"}, "ground_state": {"method": "r²SCAN+U", "program": "dft", "energy_above_hull_meV_per_atom": 0, "magnetic_order": "antiferromagnetic"}, "notes_on_the_results": {"notes": ["In 10²¹ V/m², Vzz comes out as +63.4 (asymmetry 0.52) at U1 and +22.8 (asymmetry 0.72) at U2. That isn't given as a value, since the f shell may be partly filled, and this calculation can't be relied on for which of its orbitals are filled.", "By Löwdin's projections, O1's p orbital along the axis of Vzz holds 1.47 electrons, and the two across it 1.62 each on average; O2's p orbital along the axis of Vzz holds 1.66 electrons, and the two across it 1.56 each on average; O4's p orbital along the axis of Vzz holds 1.46 electrons, and the two across it 1.62 each on average. These counts move charge from anions to cations, so they compare only between sites with like neighbours, and to about 0.03 electron. In our tests an imbalance of under 0.2 electron followed the gradient poorly.", "The remaining notes are on the crystal's structure and ground state.", "The crystal's relaxation began in space group Cmmm with 11 atoms in the primitive cell, and didn't keep that symmetry.", "The electrons with a U may settle in several states, and this is the lowest that a search found in this cell. An order of f orbitals can distort a crystal far more here than it really does."]}, "run_times": {"this_property": ["r²SCAN+U single point with electric field gradients (22 atoms, 128 k-points, spin-polarised): 69 s on 16 vCPUs (Intel Xeon).", "r²SCAN+U single point (22 atoms, 128 k-points, spin-polarised): 57 s on 16 vCPUs (Intel Xeon).", "Together these used 34 vCPU-minutes."]}}